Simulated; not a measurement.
{"formula": "Sc2VO4(AsO4)", "space_group": "I-4m2", "property": "vacancy", "of": {"defect": "V vacancy", "charge": 0}, "method": {"name": "r²SCAN supercell, relaxed in a fixed cell", "program": "dft", "known_error": "In 25 pure metals the vacancy's energy was 0.3 eV from the measured one on average and up to 1.1 eV off, and five vacancies other than O's in compounds with a gap were 0.2 to 1.1 eV too low; no alloy or metallic compound was checked, and of magnetic compounds only two oxides, whose O vacancies were 0.3 and 0.9 eV too high."}, "notes": ["It is in a supercell of 96 atoms that repeats every 11.3 Å.", "In the compound the chemical potential of V is at most its element's, and wherever it is lower, the vacancy costs less by as much.", "Only the neutral defect was calculated, though in a crystal with a gap a charged one may cost less.", "The remaining notes are on the crystal's structure and ground state.", "In our tests on thirteen oxides of pentavalent V, the gap in r²SCAN was from 13% narrower than the measured one to 30% wider, and more often wider."], "structure": {"cell": {"a": 6.753, "c": 6.119}, "sites": [["Sc", "2a", 0, 0, 0], ["Sc", "2c", 0, 0.5, 0.25], ["V", "2b", 0, 0, 0.5], ["As", "2d", 0, 0.5, 0.75], ["O", "8i", 0.1915, 0, 0.6806], ["O", "8i", 0.3123, 0, 0.0687]], "relaxed_in": "r²SCAN", "starting_structure": "a calculated one, made by putting other elements into a structure from the Materials Project or the Crystallography Open Database and relaxing it with the learned potential PET-OMat"}, "values": {"formation_energy_with_its_atom_put_in_its_element_eV": 12.83, "the_same_with_no_atom_moved_eV": 16.84, "element_as": "bcc V (space group Im-3m)", "change_of_net_moment_muB": 1.0}, "ground_state": {"method": "r²SCAN", "program": "dft", "energy_above_hull_meV_per_atom": 1, "magnetic_order": "none"}, "notes_on_the_results": {"notes": ["Relaxing moves the nearest atoms: 4 O by between 0.79 Å inwards and 0.11 Å outwards. That counts only the distance from the site, and the whole move is up to 1.63 Å. The distances that shorten by 0.4 Å or more, to under 3.6 Å, are 1 O–Sc from 2.34 to 1.89 Å, 1 Sc–Sc from 3.71 to 3.23 Å, 1 O–O from 2.59 to 1.33 Å, 1 O–O from 2.87 to 1.36 Å, 1 O–Sc from 4.47 to 3.14 Å, 1 O–Sc from 4.36 to 3.24 Å and 5 more, which may include new bonds.", "The crystal's gap in r²SCAN is 3.55 eV, and the vacancy leaves 1.0 electrons in it, about 0.4 eV above the valence band, and 4.0 electrons in it, about 0.8 eV above the valence band, and 1.0 empty states in it, about 2.2 eV above the valence band. Further filled levels lie up to about 0.1 eV above the valence band.", "One Sc lies 7.4 Å away, about as far as the supercell reaches, yet its bond to one O, which is 7.0 Å from the defect, goes from 2.34 to 2.45 Å. So the distortion may be that of the defect and its copies together, and a lone one's may differ. A learned potential (PET-OMat) gave DFT its first guess. It also pushed the atoms around this vacancy to look for other minima, and the lowest that it reached in that way led DFT to a higher form. Five further starting structures for DFT had a new bond or two between the vacancy's anions, or one anion moved into the empty site. One of the second kind gave the lowest form. Also relaxed: the same site from a starting structure with bonded anions, 0.79 eV higher (its largest move is O's 0.61 Å, its shortest new contact is O–O at 1.38 Å and its highest filled level lies about 2.7 eV above the valence band); the same site from a pushed guess, 0.81 eV higher (its largest move is O's 1.63 Å, its shortest new contact is O–O at 1.28 Å and its highest filled level lies about 1.0 eV above the valence band); the same site from a starting structure with bonded anions, 1.05 eV higher (its largest move is O's 1.32 Å, its shortest new contact is O–O at 1.22 Å and its highest filled level lies about 1.4 eV above the valence band); the same site from a starting structure with bonded anions, 1.18 eV higher; the same site from a starting structure with bonded anions, 2.33 eV higher; the same site from the undistorted crystal, 3.88 eV higher."]}, "run_times": {"this_property": ["The learned potential PET-OMat, relaxations of a supercell with a vacancy (95 atoms, 1 defect position): 1.9 min on 16 vCPUs (Intel Xeon).", "r²SCAN relaxation in a fixed cell, 15 runs (4 k-points): from 18 s (96 atoms, 6 steps) to 58 s (95 atoms, spin-polarised, 7 steps) on 16 vCPUs (AMD EPYC), summing to 9.4 min.", "r²SCAN single point, 19 runs (95 atoms, spin-polarised): from 16 s (4 k-points) to 2.4 min (3×3×3 k-mesh) on 16 vCPUs (AMD EPYC), summing to 14 min.", "r²SCAN single point, 2 runs (12 atoms): 4 s (32 k-points) and 12 s (6×6×6 k-mesh) on 4 vCPUs (AMD EPYC).", "Together these used 6.8 vCPU-hours.", "Its runs, timed or not, include those on the perfect crystal, but not any shared ones behind its element's energy."]}}